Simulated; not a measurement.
{"formula": "Hg2MoO3(SeO3)", "space_group": "Pbcm", "property": "effective masses", "method": {"name": "r²SCAN without spin–orbit coupling or phonons, as the bare bands' conductivity masses, averaged over each edge's carriers at 300 K", "program": "The DFT code and BoltzTraP2 26.3.1", "known_error": "In our tests against HSE06 with spin–orbit coupling, r²SCAN's mean masses were 8% off for the electrons of 12 semiconductors and 13% off for the holes of nine, which were mostly too light."}, "notes": ["A carrier's mass is the harmonic mean over directions.", "The distance to the next band is the least at one k-point, among the states within 0.1 eV of the edge.", "Coordinates of k are in the reciprocal axes of the conventional cell.", "The remaining notes are on the crystal's structure and ground state.", "The gap in r²SCAN is typically 20 to 30% too narrow, by our tests."], "structure": {"cell": {"a": 6.549, "b": 13.422, "c": 7.183}, "sites": [["Hg", "4d", 0.0434, 0.0193, 0.25], ["Hg", "4d", 0.4197, 0.0699, 0.25], ["Mo", "4c", 0.769, 0.25, 0], ["Se", "4d", 0.3464, 0.3495, 0.25], ["O", "4d", 0.2786, 0.4743, 0.25], ["O", "4d", 0.2999, 0.7039, 0.25], ["O", "8e", 0.0658, 0.6545, 0.5524], ["O", "8e", 0.4912, 0.6474, 0.5649]], "relaxed_in": "r²SCAN", "starting_structure": "a calculated one from the Materials Cloud three-dimensional crystals database, as copied in the data set Massive Atomic Diversity"}, "values": {"electron_mass_mₑ": 1.0, "electron_masses_by_direction_mₑ": {"along a": 0.49, "along c": 1.6, "along b": 3.4}, "electron_density_of_states_mass_mₑ": 1.6, "effective_density_of_conduction_states_at_300_K_per_cm3": 4.9e+19, "conduction_bottom_at": "zone-boundary point k = (0.5, 0, 0)", "distance_to_the_next_conduction_band_eV": 0.0, "hole_mass_mₑ": 2.5, "hole_masses_by_direction_mₑ": {"along c": 1.9, "along a": 2.7, "along b": 3.4}, "hole_density_of_states_mass_mₑ": 4.4, "effective_density_of_valence_states_at_300_K_per_cm3": 2.3e+20, "valence_top_at": "zone-boundary point k = (0.5, 0, 0.5)", "distance_to_the_next_valence_band_eV": 0.0}, "ground_state": {"method": "r²SCAN", "program": "dft", "energy_above_hull_meV_per_atom": 0, "magnetic_order": "none"}, "notes_on_the_results": {"notes": ["Two bands meet at the valence top, to within 5 meV."]}, "run_times": {"this_property": ["r²SCAN single point with band energies, 6 runs (40 atoms, 18 k-points): from 23 s (bands at 27 k-points) to 4.0 min (bands at 320 k-points) on 16 vCPUs (Intel Xeon), summing to 13 min.", "r²SCAN single point with band energies (40 atoms, 18 k-points, bands at 1 k-point): 36 s on 4 vCPUs (Intel Xeon).", "BoltzTraP2, band interpolation and Boltzmann transport (40 atoms, 8 bands, 621 irreducible k-points): 10 s on 4 vCPUs (Intel Xeon).", "Together these used 3.6 vCPU-hours."]}}